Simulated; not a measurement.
{"material": "amorphous Mg₀.₇La₀.₃O₁.₁₅ on 4H-SiC", "family": "amorphous insulators on GaN and silicon carbide", "design": {"channel": "4H-SiC", "host": "Mg", "guest": "La", "share": 0.3, "nitrogen": 0}, "what": "one periodic stack of amorphous Mg₀.₇La₀.₃O₁.₁₅ and 4H-SiC(0001), with two interfaces", "formula": "La14Mg33C120H24O66Si120", "method": "Quenched from the melt with the learned potential PET-MAD, and partly relaxed in r²SCAN with the channel's inner planes held. The barriers use this stack's line-up, HSE06 edges for the channel, and dielectric-dependent PBE0 edges for the vibrating glass. The channel is two mirrored halves, whose backs are capped with hydrogen and face each other across a gap.", "check_against_measurements": {"summary": "Barriers for holes were compared with 18 photoemission values from three groups, mostly of simple oxides on GaN. A change of insulator within one group's values was 0.63 eV off, against 1.03 eV for predicting no change, but among the metal oxides alone it was hardly better than predicting no change. Barriers for electrons failed the same check (1.6 eV off, no better than no change), and oxynitrides, the interface's own dipole and the other properties are unchecked.", "properties": {"barrier for holes": {"bar": "missed, with an error in a change of 0.63 eV, where 0.5 was allowed and predicting no change gives 1.03", "least_change_taken_as_resolved": "0.65 eV"}}, "failed": {"barrier for electrons": "an error in a change of 1.63 eV, against a bar of 0.50 and 1.60 for predicting no change"}}, "known_limit": "Against 12 measured cases on GaN and SiC, ten of this method's conduction edges were within about 0.8 eV, as often high as low. MgO's was about 3 eV too low, and that of an oxide of Al and Ti 1.5 eV too high. So a change in the barrier for electrons between insulators was no better than predicting none.", "caveats": ["By our own rule, a cell is partly crystallised if its cations' strongest Bragg peak is over half a perfect crystal's. Glassy ones have 0.15 to 0.4 of it, and some lie between.", "The hybrid's gaps of these glasses can miss those of real films by about 2 eV either way. Silica's is 9.9 eV against a measured 8.9 (Afanas'ev and Stesmans, 2000), and MgO's barriers on GaN are 2.3 eV for holes and 0.1 for electrons, against a measured 1.2 and 2.8 (Supardan and colleagues, 2019)."], "why_null": "On GaN, this method put the conduction edge about 3 eV too low for MgO, and 1.5 eV too high for an oxide of Al and Ti, so it gives no barrier for electrons for insulators like those.", "quench_ps": 13.8, "partly_crystallised": false, "strongest_bragg_peak_of_the_cations": 0.229, "barriers_ev": {"electrons": null, "holes": 2.781}, "r2scan_gap_at_one_k_point_ev": 2.086, "largest_force_left_ev_angstrom": 0.104, "structure_from_learned_potential": {"lattice_angstrom": [[9.228, 5.328, 0.0], [-9.228, 5.328, 0.0], [0.0, 0.0, 45.309]], "sites_fractional": [["Si", 0.999, 0.5017, 0.6058], ["Si", 0.1665, 0.837, 0.606], ["Si", 0.0003, 0.9999, 0.6055], ["Si", 0.1696, 0.336, 0.6049], ["Si", 0.3342, 0.6662, 0.605], ["Si", 0.3332, 0.1702, 0.6044], ["Si", 0.4992, 0.5003, 0.6054], ["Si", 0.6661, 0.8333, 0.6066], ["Si", 0.4987, 0.0003, 0.6035], ["Si", 0.6676, 0.3333, 0.605], ["Si", 0.8299, 0.6672, 0.6045], ["Si", 0.8361, 0.1673, 0.6059], ["C", 0.1673, 0.6695, 0.5921], ["C", 0.3317, 0.0012, 0.5909], ["C", 0.1655, 0.1671, 0.591], ["C", 0.3345, 0.5008, 0.5907], ["C", 0.5006, 0.8336, 0.5913], ["C", 0.5012, 0.3352, 0.591], ["C", 0.6644, 0.6673, 0.5913], ["C", 0.8331, 0.9994, 0.5918], ["C", 0.6687, 0.1669, 0.5914], ["C", 0.8328, 0.5012, 0.591], ["C", 0.9995, 0.8332, 0.5916], ["C", 0.0009, 0.3352, 0.5918], ["Si", 0.1666, 0.6673, 0.5498], ["Si", 0.3326, 0.9999, 0.5492], ["Si", 0.1661, 0.1667, 0.5494], ["Si", 0.3336, 0.5, 0.5492], ["Si", 0.5003, 0.8331, 0.5495], ["Si", 0.5003, 0.3339, 0.5494], ["Si", 0.666, 0.6668, 0.5495], ["Si", 0.8331, 0.9998, 0.5498], ["Si", 0.6674, 0.1669, 0.5494], ["Si", 0.8332, 0.5002, 0.5494], ["Si", 0.0001, 0.8333, 0.5495], ["Si", 1.0, 0.3336, 0.5497], ["C", 0.1667, 0.5, 0.5355], ["C", 0.3333, 0.8333, 0.5355], ["C", 0.1667, 1.0, 0.5355], ["C", 0.3333, 0.3333, 0.5355], ["C", 0.5, 0.6667, 0.5355], ["C", 0.5, 0.1667, 0.5355], ["C", 0.6667, 0.5, 0.5355], ["C", 0.8333, 0.8333, 0.5355], ["C", 0.6667, 1.0, 0.5355], ["C", 0.8333, 0.3333, 0.5355], ["C", 0.0, 0.6667, 0.5355], ["C", 0.0, 0.1667, 0.5355], ["Si", 0.1667, 0.5, 0.4937], ["Si", 0.3333, 0.8333, 0.4937], ["Si", 0.1667, 1.0, 0.4937], ["Si", 0.3333, 0.3333, 0.4937], ["Si", 0.5, 0.6667, 0.4937], ["Si", 0.5, 0.1667, 0.4937], ["Si", 0.6667, 0.5, 0.4937], ["Si", 0.8333, 0.8333, 0.4937], ["Si", 0.6667, 1.0, 0.4937], ["Si", 0.8333, 0.3333, 0.4937], ["Si", 0.0, 0.6667, 0.4937], ["Si", 0.0, 0.1667, 0.4937], ["C", 0.1667, 0.6667, 0.4798], ["C", 0.3333, 0.0, 0.4798], ["C", 0.1667, 0.1667, 0.4798], ["C", 0.3333, 0.5, 0.4798], ["C", 0.5, 0.8333, 0.4798], ["C", 0.5, 0.3333, 0.4798], ["C", 0.6667, 0.6667, 0.4798], ["C", 0.8333, 0.0, 0.4798], ["C", 0.6667, 0.1667, 0.4798], ["C", 0.8333, 0.5, 0.4798], ["C", 0.0, 0.8333, 0.4798], ["C", 0.0, 0.3333, 0.4798], ["Si", 0.1667, 0.6667, 0.4381], ["Si", 0.3333, 0.0, 0.4381], ["Si", 0.1667, 0.1667, 0.4381], ["Si", 0.3333, 0.5, 0.4381], ["Si", 0.5, 0.8333, 0.4381], ["Si", 0.5, 0.3333, 0.4381], ["Si", 0.6667, 0.6667, 0.4381], ["Si", 0.8333, 0.0, 0.4381], ["Si", 0.6667, 0.1667, 0.4381], ["Si", 0.8333, 0.5, 0.4381], ["Si", 0.0, 0.8333, 0.4381], ["Si", 0.0, 0.3333, 0.4381], ["C", 1.0, 0.5, 0.4243], ["C", 0.1667, 0.8333, 0.4243], ["C", 0.0, 0.0, 0.4243], ["C", 0.1667, 0.3333, 0.4243], ["C", 0.3333, 0.6667, 0.4243], ["C", 0.3333, 0.1667, 0.4243], ["C", 0.5, 0.5, 0.4243], ["C", 0.6667, 0.8333, 0.4243], ["C", 0.5, 1.0, 0.4243], ["C", 0.6667, 0.3333, 0.4243], ["C", 0.8333, 0.6667, 0.4243], ["C", 0.8333, 0.1667, 0.4243], ["Si", 1.0, 0.5, 0.3825], ["Si", 0.1667, 0.8333, 0.3825], ["Si", 0.0, 0.0, 0.3825], ["Si", 0.1667, 0.3333, 0.3825], ["Si", 0.3333, 0.6667, 0.3825], ["Si", 0.3333, 0.1667, 0.3825], ["Si", 0.5, 0.5, 0.3825], ["Si", 0.6667, 0.8333, 0.3825], ["Si", 0.5, 1.0, 0.3825], ["Si", 0.6667, 0.3333, 0.3825], ["Si", 0.8333, 0.6667, 0.3825], ["Si", 0.8333, 0.1667, 0.3825], ["C", 0.1667, 0.6667, 0.3686], ["C", 0.3333, 0.0, 0.3686], ["C", 0.1667, 0.1667, 0.3686], ["C", 0.3333, 0.5, 0.3686], ["C", 0.5, 0.8333, 0.3686], ["C", 0.5, 0.3333, 0.3686], ["C", 0.6667, 0.6667, 0.3686], ["C", 0.8333, 0.0, 0.3686], ["C", 0.6667, 0.1667, 0.3686], ["C", 0.8333, 0.5, 0.3686], ["C", 0.0, 0.8333, 0.3686], ["C", 0.0, 0.3333, 0.3686], ["H", 0.1667, 0.6667, 0.345], ["H", 0.3333, 0.0, 0.345], ["H", 0.1667, 0.1667, 0.345], ["H", 0.3333, 0.5, 0.345], ["H", 0.5, 0.8333, 0.345], ["H", 0.5, 0.3333, 0.345], ["H", 0.6667, 0.6667, 0.345], ["H", 0.8333, 0.0, 0.345], ["H", 0.6667, 0.1667, 0.345], ["H", 0.8333, 0.5, 0.345], ["H", 0.0, 0.8333, 0.345], ["H", 0.0, 0.3333, 0.345], ["Si", 0.0026, 0.5067, 0.9999], ["Si", 0.1684, 0.8356, 0.0003], ["Si", 0.998, 0.0016, 0.0018], ["Si", 0.1671, 0.3347, 0.9977], ["Si", 0.3341, 0.6674, 0.9997], ["Si", 0.3356, 0.1688, 0.9997], ["Si", 0.5043, 0.5015, 0.9985], ["Si", 0.667, 0.8367, 0.0003], ["Si", 0.5008, 0.0033, 0.9992], ["Si", 0.6675, 0.3366, 0.9987], ["Si", 0.8321, 0.6678, 0.001], ["Si", 0.8307, 0.1646, 0.9992], ["C", 0.1692, 0.6692, 0.0142], ["C", 0.3346, 0.002, 0.0137], ["C", 0.1679, 0.1697, 0.0131], ["C", 0.3348, 0.5, 0.0123], ["C", 0.4995, 0.8358, 0.0133], ["C", 0.5018, 0.3356, 0.0135], ["C", 0.6662, 0.6685, 0.0138], ["C", 0.8321, 0.0018, 0.0149], ["C", 0.6666, 0.169, 0.0129], ["C", 0.8335, 0.5014, 0.0137], ["C", 0.0005, 0.8341, 0.014], ["C", 0.0002, 0.335, 0.012], ["Si", 0.1672, 0.6671, 0.0557], ["Si", 0.3338, 0.0003, 0.0555], ["Si", 0.1672, 0.1679, 0.0553], ["Si", 0.3335, 0.4996, 0.0549], ["Si", 0.4997, 0.8339, 0.0553], ["Si", 0.5004, 0.3339, 0.0553], ["Si", 0.6663, 0.6667, 0.0555], ["Si", 0.8329, 0.0004, 0.056], ["Si", 0.6664, 0.1671, 0.0551], ["Si", 0.8331, 0.4999, 0.0555], ["Si", 0.0001, 0.8332, 0.0558], ["Si", 0.0002, 0.3335, 0.0548], ["C", 0.1667, 0.5, 0.0693], ["C", 0.3333, 0.8333, 0.0693], ["C", 0.1667, 1.0, 0.0693], ["C", 0.3333, 0.3333, 0.0693], ["C", 0.5, 0.6667, 0.0693], ["C", 0.5, 0.1667, 0.0693], ["C", 0.6667, 0.5, 0.0693], ["C", 0.8333, 0.8333, 0.0693], ["C", 0.6667, 1.0, 0.0693], ["C", 0.8333, 0.3333, 0.0693], ["C", 0.0, 0.6667, 0.0693], ["C", 0.0, 0.1667, 0.0693], ["Si", 0.1667, 0.5, 0.1111], ["Si", 0.3333, 0.8333, 0.1111], ["Si", 0.1667, 1.0, 0.1111], ["Si", 0.3333, 0.3333, 0.1111], ["Si", 0.5, 0.6667, 0.1111], ["Si", 0.5, 0.1667, 0.1111], ["Si", 0.6667, 0.5, 0.1111], ["Si", 0.8333, 0.8333, 0.1111], ["Si", 0.6667, 1.0, 0.1111], ["Si", 0.8333, 0.3333, 0.1111], ["Si", 0.0, 0.6667, 0.1111], ["Si", 0.0, 0.1667, 0.1111], ["C", 0.1667, 0.6667, 0.1251], ["C", 0.3333, 0.0, 0.1251], ["C", 0.1667, 0.1667, 0.1251], ["C", 0.3333, 0.5, 0.1251], ["C", 0.5, 0.8333, 0.1251], ["C", 0.5, 0.3333, 0.1251], ["C", 0.6667, 0.6667, 0.1251], ["C", 0.8333, 0.0, 0.1251], ["C", 0.6667, 0.1667, 0.1251], ["C", 0.8333, 0.5, 0.1251], ["C", 0.0, 0.8333, 0.1251], ["C", 0.0, 0.3333, 0.1251], ["Si", 0.1667, 0.6667, 0.1667], ["Si", 0.3333, 0.0, 0.1667], ["Si", 0.1667, 0.1667, 0.1667], ["Si", 0.3333, 0.5, 0.1667], ["Si", 0.5, 0.8333, 0.1667], ["Si", 0.5, 0.3333, 0.1667], ["Si", 0.6667, 0.6667, 0.1667], ["Si", 0.8333, 0.0, 0.1667], ["Si", 0.6667, 0.1667, 0.1667], ["Si", 0.8333, 0.5, 0.1667], ["Si", 0.0, 0.8333, 0.1667], ["Si", 0.0, 0.3333, 0.1667], ["C", 1.0, 0.5, 0.1805], ["C", 0.1667, 0.8333, 0.1805], ["C", 0.0, 0.0, 0.1805], ["C", 0.1667, 0.3333, 0.1805], ["C", 0.3333, 0.6667, 0.1805], ["C", 0.3333, 0.1667, 0.1805], ["C", 0.5, 0.5, 0.1805], ["C", 0.6667, 0.8333, 0.1805], ["C", 0.5, 1.0, 0.1805], ["C", 0.6667, 0.3333, 0.1805], ["C", 0.8333, 0.6667, 0.1805], ["C", 0.8333, 0.1667, 0.1805], ["Si", 1.0, 0.5, 0.2223], ["Si", 0.1667, 0.8333, 0.2223], ["Si", 0.0, 0.0, 0.2223], ["Si", 0.1667, 0.3333, 0.2223], ["Si", 0.3333, 0.6667, 0.2223], ["Si", 0.3333, 0.1667, 0.2223], ["Si", 0.5, 0.5, 0.2223], ["Si", 0.6667, 0.8333, 0.2223], ["Si", 0.5, 1.0, 0.2223], ["Si", 0.6667, 0.3333, 0.2223], ["Si", 0.8333, 0.6667, 0.2223], ["Si", 0.8333, 0.1667, 0.2223], ["C", 0.1667, 0.6667, 0.2362], ["C", 0.3333, 0.0, 0.2362], ["C", 0.1667, 0.1667, 0.2362], ["C", 0.3333, 0.5, 0.2362], ["C", 0.5, 0.8333, 0.2362], ["C", 0.5, 0.3333, 0.2362], ["C", 0.6667, 0.6667, 0.2362], ["C", 0.8333, 0.0, 0.2362], ["C", 0.6667, 0.1667, 0.2362], ["C", 0.8333, 0.5, 0.2362], ["C", 0.0, 0.8333, 0.2362], ["C", 0.0, 0.3333, 0.2362], ["H", 0.1667, 0.6667, 0.2598], ["H", 0.3333, 0.0, 0.2598], ["H", 0.1667, 0.1667, 0.2598], ["H", 0.3333, 0.5, 0.2598], ["H", 0.5, 0.8333, 0.2598], ["H", 0.5, 0.3333, 0.2598], ["H", 0.6667, 0.6667, 0.2598], ["H", 0.8333, 0.0, 0.2598], ["H", 0.6667, 0.1667, 0.2598], ["H", 0.8333, 0.5, 0.2598], ["H", 0.0, 0.8333, 0.2598], ["H", 0.0, 0.3333, 0.2598], ["O", 0.8437, 0.1607, 0.6424], ["O", 0.8694, 0.5541, 0.9103], ["La", 0.9214, 0.7021, 0.736], ["Mg", 0.8516, 0.9698, 0.7202], ["O", 0.3023, 0.3104, 0.7472], ["La", 0.8868, 0.7501, 0.8786], ["Mg", 0.5528, 0.0406, 0.8041], ["O", 0.1539, 0.9499, 0.7366], ["O", 0.1593, 0.4561, 0.6976], ["O", 0.6098, 0.4807, 0.8903], ["O", 0.3887, 0.8782, 0.7005], ["Mg", 0.0549, 0.7436, 0.8201], ["O", 0.4337, 0.0192, 0.7633], ["O", 0.6704, 0.3367, 0.6411], ["O", 0.6547, 0.9149, 0.7323], ["O", 0.0073, 0.5257, 0.9639], ["O", 0.0038, 0.9989, 0.6418], ["O", 0.3408, 0.1766, 0.6403], ["O", 0.4972, 0.0043, 0.9619], ["Mg", 0.9731, 0.9545, 0.7951], ["O", 0.2638, 0.5881, 0.8228], ["O", 0.0139, 0.8627, 0.9182], ["O", 0.6761, 0.2022, 0.909], ["O", 0.9912, 0.5083, 0.6416], ["O", 0.4563, 0.1713, 0.6947], ["La", 0.6479, 0.0072, 0.6732], ["O", 0.0024, 0.1459, 0.703], ["La", 0.3607, 0.2582, 0.8041], ["La", 0.2294, 0.6225, 0.8703], ["Mg", 0.5075, 0.1803, 0.9394], ["Mg", 0.3528, 0.5128, 0.9436], ["O", 0.3815, 0.1745, 0.9033], ["O", 0.8453, 0.5956, 0.8311], ["La", 0.0331, 0.2392, 0.8542], ["Mg", 0.2242, 0.8952, 0.7732], ["O", 0.7297, 0.1517, 0.7803], ["O", 0.6527, 0.4801, 0.6906], ["Mg", 0.9714, 0.8273, 0.6651], ["Mg", 0.6817, 0.9149, 0.8364], ["Mg", 0.5061, 0.3311, 0.6621], ["O", 0.0016, 0.4182, 0.8793], ["O", 0.0379, 0.3755, 0.7562], ["Mg", 0.5672, 0.6421, 0.8862], ["Mg", 0.4319, 0.6501, 0.7978], ["O", 0.6632, 0.8298, 0.643], ["La", 0.9494, 0.3414, 0.9306], ["La", 0.6647, 0.9803, 0.9236], ["O", 0.8215, 0.6702, 0.641], ["O", 0.0791, 0.683, 0.7803], ["Mg", 0.6998, 0.6452, 0.8143], ["Mg", 0.2242, 0.4441, 0.7372], ["La", 0.7496, 0.3748, 0.8734], ["Mg", 0.724, 0.9045, 0.7728], ["Mg", 0.3292, 0.4965, 0.6654], ["Mg", 0.0245, 0.173, 0.6605], ["Mg", 0.6533, 0.6635, 0.6705], ["Mg", 0.6295, 0.0779, 0.7441], ["La", 0.1502, 0.1105, 0.9294], ["O", 0.1685, 0.8525, 0.6433], ["Mg", 0.6805, 0.5047, 0.9376], ["O", 0.1714, 0.8314, 0.964], ["La", 0.3781, 0.0057, 0.8696], ["O", 0.36, 0.5103, 0.8991], ["O", 0.5533, 0.2373, 0.8195], ["O", 0.5694, 0.8554, 0.7997], ["Mg", 0.9634, 0.3055, 0.715], ["O", 0.4953, 0.497, 0.6422], ["O", 0.6744, 0.8452, 0.9644], ["O", 0.8026, 0.7691, 0.7795], ["O", 0.3413, 0.1666, 0.9638], ["Mg", 0.1304, 0.1275, 0.7348], ["O", 0.7133, 0.4447, 0.7487], ["La", 0.5342, 0.5157, 0.7395], ["O", 0.1518, 0.9607, 0.8062], ["O", 0.987, 0.9982, 0.9661], ["Mg", 0.8247, 0.5098, 0.6618], ["O", 0.5721, 0.0105, 0.8485], ["O", 0.3665, 0.62, 0.7562], ["O", 0.9714, 0.151, 0.9023], ["O", 0.6641, 0.342, 0.9623], ["O", 0.4915, 0.9996, 0.6397], ["O", 0.513, 0.5093, 0.7957], ["O", 0.1482, 0.7854, 0.8589], ["O", 0.4776, 0.6191, 0.6981], ["Mg", 0.6502, 0.3211, 0.7116], ["Mg", 0.3498, 0.0252, 0.6611], ["Mg", 0.3996, 0.3501, 0.8839], ["Mg", 0.454, 0.7599, 0.7237], ["O", 0.7224, 0.7959, 0.9084], ["O", 0.8332, 0.8063, 0.6995], ["O", 0.9471, 0.0512, 0.7603], ["O", 0.3347, 0.6666, 0.9631], ["O", 0.7492, 0.2107, 0.7115], ["Mg", 0.3317, 0.8288, 0.9451], ["La", 0.1804, 0.6658, 0.6761], ["La", 0.7781, 0.3885, 0.7937], ["O", 0.8278, 0.6671, 0.9642], ["O", 0.3921, 0.8496, 0.904], ["O", 0.9732, 0.6566, 0.6911], ["O", 0.8907, 0.0439, 0.8212], ["O", 0.1709, 0.34, 0.9605], ["O", 0.1779, 0.3378, 0.6409], ["Mg", 0.1214, 0.523, 0.7898], ["O", 0.5134, 0.5045, 0.9619], ["Mg", 0.9984, 0.6889, 0.9422], ["O", 0.3328, 0.6548, 0.6408], ["Mg", 0.3541, 0.0176, 0.7231], ["Mg", 0.9317, 0.2061, 0.784], ["Mg", 0.8355, 0.8347, 0.9448], ["O", 0.964, 0.3583, 0.8145], ["O", 0.8204, 0.1542, 0.963], ["O", 0.6683, 0.7341, 0.8492], ["O", 0.2727, 0.2685, 0.8492]]}, "structure_after_r2scan": {"lattice_angstrom": [[9.228, 5.328, 0.0], [-9.228, 5.328, 0.0], [0.0, 0.0, 45.309]], "sites_fractional": [["Si", 0.9974, 0.4982, 0.6053], ["Si", 0.1652, 0.8337, 0.6059], ["Si", 0.9995, 0.9973, 0.6056], ["Si", 0.1682, 0.3336, 0.605], ["Si", 0.3341, 0.664, 0.6048], ["Si", 0.3322, 0.1675, 0.6044], ["Si", 0.4994, 0.4972, 0.6047], ["Si", 0.6658, 0.8303, 0.6061], ["Si", 0.498, 0.9983, 0.6033], ["Si", 0.6668, 0.3302, 0.6046], ["Si", 0.8291, 0.6643, 0.6044], ["Si", 0.8345, 0.1642, 0.6058], ["C", 0.1666, 0.6668, 0.5922], ["C", 0.3308, 0.9989, 0.591], ["C", 0.1648, 0.1652, 0.5912], ["C", 0.3339, 0.4984, 0.5907], ["C", 0.5002, 0.8318, 0.5913], ["C", 0.5004, 0.332, 0.5908], ["C", 0.6643, 0.665, 0.5911], ["C", 0.8327, 0.9972, 0.5917], ["C", 0.6678, 0.1644, 0.5912], ["C", 0.8319, 0.4989, 0.5909], ["C", 0.9986, 0.8308, 0.5916], ["C", 0.9998, 0.3324, 0.5918], ["Si", 0.1666, 0.667, 0.5498], ["Si", 0.3323, 0.9995, 0.5493], ["Si", 0.166, 0.1663, 0.5495], ["Si", 0.3334, 0.4995, 0.5493], ["Si", 0.5003, 0.8328, 0.5495], ["Si", 0.5001, 0.3333, 0.5492], ["Si", 0.666, 0.6664, 0.5494], ["Si", 0.8331, 0.9994, 0.5498], ["Si", 0.6674, 0.1664, 0.5494], ["Si", 0.833, 0.4998, 0.5493], ["Si", 0.9999, 0.8329, 0.5496], ["Si", 0.9998, 0.3329, 0.5497], ["C", 0.1667, 0.5, 0.5355], ["C", 0.3333, 0.8333, 0.5355], ["C", 0.1667, 1.0, 0.5355], ["C", 0.3333, 0.3333, 0.5355], ["C", 0.5, 0.6667, 0.5355], ["C", 0.5, 0.1667, 0.5355], ["C", 0.6667, 0.5, 0.5355], ["C", 0.8333, 0.8333, 0.5355], ["C", 0.6667, 1.0, 0.5355], ["C", 0.8333, 0.3333, 0.5355], ["C", 0.0, 0.6667, 0.5355], ["C", 0.0, 0.1667, 0.5355], ["Si", 0.1667, 0.5, 0.4937], ["Si", 0.3333, 0.8333, 0.4937], ["Si", 0.1667, 1.0, 0.4937], ["Si", 0.3333, 0.3333, 0.4937], ["Si", 0.5, 0.6667, 0.4937], ["Si", 0.5, 0.1667, 0.4937], ["Si", 0.6667, 0.5, 0.4937], ["Si", 0.8333, 0.8333, 0.4937], ["Si", 0.6667, 1.0, 0.4937], ["Si", 0.8333, 0.3333, 0.4937], ["Si", 0.0, 0.6667, 0.4937], ["Si", 0.0, 0.1667, 0.4937], ["C", 0.1667, 0.6667, 0.4798], ["C", 0.3333, 0.0, 0.4798], ["C", 0.1667, 0.1667, 0.4798], ["C", 0.3333, 0.5, 0.4798], ["C", 0.5, 0.8333, 0.4798], ["C", 0.5, 0.3333, 0.4798], ["C", 0.6667, 0.6667, 0.4798], ["C", 0.8333, 0.0, 0.4798], ["C", 0.6667, 0.1667, 0.4798], ["C", 0.8333, 0.5, 0.4798], ["C", 0.0, 0.8333, 0.4798], ["C", 0.0, 0.3333, 0.4798], ["Si", 0.1667, 0.6667, 0.4381], ["Si", 0.3333, 0.0, 0.4381], ["Si", 0.1667, 0.1667, 0.4381], ["Si", 0.3333, 0.5, 0.4381], ["Si", 0.5, 0.8333, 0.4381], ["Si", 0.5, 0.3333, 0.4381], ["Si", 0.6667, 0.6667, 0.4381], ["Si", 0.8333, 0.0, 0.4381], ["Si", 0.6667, 0.1667, 0.4381], ["Si", 0.8333, 0.5, 0.4381], ["Si", 0.0, 0.8333, 0.4381], ["Si", 0.0, 0.3333, 0.4381], ["C", 1.0, 0.5, 0.4243], ["C", 0.1667, 0.8333, 0.4243], ["C", 0.0, 0.0, 0.4243], ["C", 0.1667, 0.3333, 0.4243], ["C", 0.3333, 0.6667, 0.4243], ["C", 0.3333, 0.1667, 0.4243], ["C", 0.5, 0.5, 0.4243], ["C", 0.6667, 0.8333, 0.4243], ["C", 0.5, 1.0, 0.4243], ["C", 0.6667, 0.3333, 0.4243], ["C", 0.8333, 0.6667, 0.4243], ["C", 0.8333, 0.1667, 0.4243], ["Si", 1.0, 0.5, 0.3825], ["Si", 0.1667, 0.8333, 0.3825], ["Si", 0.0, 0.0, 0.3825], ["Si", 0.1667, 0.3333, 0.3825], ["Si", 0.3333, 0.6667, 0.3825], ["Si", 0.3333, 0.1667, 0.3825], ["Si", 0.5, 0.5, 0.3825], ["Si", 0.6667, 0.8333, 0.3825], ["Si", 0.5, 1.0, 0.3825], ["Si", 0.6667, 0.3333, 0.3825], ["Si", 0.8333, 0.6667, 0.3825], ["Si", 0.8333, 0.1667, 0.3825], ["C", 0.1667, 0.6667, 0.3686], ["C", 0.3333, 0.0, 0.3686], ["C", 0.1667, 0.1667, 0.3686], ["C", 0.3333, 0.5, 0.3686], ["C", 0.5, 0.8333, 0.3686], ["C", 0.5, 0.3333, 0.3686], ["C", 0.6667, 0.6667, 0.3686], ["C", 0.8333, 0.0, 0.3686], ["C", 0.6667, 0.1667, 0.3686], ["C", 0.8333, 0.5, 0.3686], ["C", 0.0, 0.8333, 0.3686], ["C", 0.0, 0.3333, 0.3686], ["H", 0.1667, 0.6667, 0.345], ["H", 0.3333, 0.0, 0.345], ["H", 0.1667, 0.1667, 0.345], ["H", 0.3333, 0.5, 0.345], ["H", 0.5, 0.8333, 0.345], ["H", 0.5, 0.3333, 0.345], ["H", 0.6667, 0.6667, 0.345], ["H", 0.8333, 0.0, 0.345], ["H", 0.6667, 0.1667, 0.345], ["H", 0.8333, 0.5, 0.345], ["H", 0.0, 0.8333, 0.345], ["H", 0.0, 0.3333, 0.345], ["Si", 0.0024, 0.5061, 0.9999], ["Si", 0.168, 0.8352, 0.0006], ["Si", 0.9979, 0.0008, 0.0018], ["Si", 0.1669, 0.3336, 0.998], ["Si", 0.3339, 0.6666, 0.9999], ["Si", 0.3361, 0.1681, 0.0], ["Si", 0.5041, 0.5006, 0.9987], ["Si", 0.6668, 0.8355, 0.0003], ["Si", 0.5006, 0.0022, 0.9995], ["Si", 0.6674, 0.3356, 0.9989], ["Si", 0.832, 0.6671, 0.0011], ["Si", 0.8299, 0.1631, 0.9994], ["C", 0.169, 0.6686, 0.0142], ["C", 0.3345, 0.0012, 0.0139], ["C", 0.1679, 0.1687, 0.0132], ["C", 0.3346, 0.4993, 0.0124], ["C", 0.4996, 0.8348, 0.0134], ["C", 0.5019, 0.335, 0.0136], ["C", 0.6662, 0.6677, 0.0139], ["C", 0.8321, 0.0009, 0.0149], ["C", 0.6664, 0.1683, 0.0131], ["C", 0.8335, 0.5008, 0.0137], ["C", 0.0002, 0.8335, 0.0141], ["C", 0.9997, 0.3342, 0.0119], ["Si", 0.1672, 0.667, 0.0556], ["Si", 0.3337, 0.0001, 0.0555], ["Si", 0.1672, 0.1676, 0.0552], ["Si", 0.3335, 0.4995, 0.0549], ["Si", 0.4998, 0.8337, 0.0553], ["Si", 0.5005, 0.3338, 0.0552], ["Si", 0.6663, 0.6666, 0.0555], ["Si", 0.8327, 0.0001, 0.0559], ["Si", 0.6663, 0.1669, 0.0551], ["Si", 0.833, 0.4998, 0.0554], ["Si", 1.0, 0.833, 0.0557], ["Si", 1.0, 0.3332, 0.0548], ["C", 0.1667, 0.5, 0.0693], ["C", 0.3333, 0.8333, 0.0693], ["C", 0.1667, 1.0, 0.0693], ["C", 0.3333, 0.3333, 0.0693], ["C", 0.5, 0.6667, 0.0693], ["C", 0.5, 0.1667, 0.0693], ["C", 0.6667, 0.5, 0.0693], ["C", 0.8333, 0.8333, 0.0693], ["C", 0.6667, 1.0, 0.0693], ["C", 0.8333, 0.3333, 0.0693], ["C", 0.0, 0.6667, 0.0693], ["C", 0.0, 0.1667, 0.0693], ["Si", 0.1667, 0.5, 0.1111], ["Si", 0.3333, 0.8333, 0.1111], ["Si", 0.1667, 1.0, 0.1111], ["Si", 0.3333, 0.3333, 0.1111], ["Si", 0.5, 0.6667, 0.1111], ["Si", 0.5, 0.1667, 0.1111], ["Si", 0.6667, 0.5, 0.1111], ["Si", 0.8333, 0.8333, 0.1111], ["Si", 0.6667, 1.0, 0.1111], ["Si", 0.8333, 0.3333, 0.1111], ["Si", 0.0, 0.6667, 0.1111], ["Si", 0.0, 0.1667, 0.1111], ["C", 0.1667, 0.6667, 0.1251], ["C", 0.3333, 0.0, 0.1251], ["C", 0.1667, 0.1667, 0.1251], ["C", 0.3333, 0.5, 0.1251], ["C", 0.5, 0.8333, 0.1251], ["C", 0.5, 0.3333, 0.1251], ["C", 0.6667, 0.6667, 0.1251], ["C", 0.8333, 0.0, 0.1251], ["C", 0.6667, 0.1667, 0.1251], ["C", 0.8333, 0.5, 0.1251], ["C", 0.0, 0.8333, 0.1251], ["C", 0.0, 0.3333, 0.1251], ["Si", 0.1667, 0.6667, 0.1667], ["Si", 0.3333, 0.0, 0.1667], ["Si", 0.1667, 0.1667, 0.1667], ["Si", 0.3333, 0.5, 0.1667], ["Si", 0.5, 0.8333, 0.1667], ["Si", 0.5, 0.3333, 0.1667], ["Si", 0.6667, 0.6667, 0.1667], ["Si", 0.8333, 0.0, 0.1667], ["Si", 0.6667, 0.1667, 0.1667], ["Si", 0.8333, 0.5, 0.1667], ["Si", 0.0, 0.8333, 0.1667], ["Si", 0.0, 0.3333, 0.1667], ["C", 1.0, 0.5, 0.1805], ["C", 0.1667, 0.8333, 0.1805], ["C", 0.0, 0.0, 0.1805], ["C", 0.1667, 0.3333, 0.1805], ["C", 0.3333, 0.6667, 0.1805], ["C", 0.3333, 0.1667, 0.1805], ["C", 0.5, 0.5, 0.1805], ["C", 0.6667, 0.8333, 0.1805], ["C", 0.5, 1.0, 0.1805], ["C", 0.6667, 0.3333, 0.1805], ["C", 0.8333, 0.6667, 0.1805], ["C", 0.8333, 0.1667, 0.1805], ["Si", 1.0, 0.5, 0.2223], ["Si", 0.1667, 0.8333, 0.2223], ["Si", 0.0, 0.0, 0.2223], ["Si", 0.1667, 0.3333, 0.2223], ["Si", 0.3333, 0.6667, 0.2223], ["Si", 0.3333, 0.1667, 0.2223], ["Si", 0.5, 0.5, 0.2223], ["Si", 0.6667, 0.8333, 0.2223], ["Si", 0.5, 1.0, 0.2223], ["Si", 0.6667, 0.3333, 0.2223], ["Si", 0.8333, 0.6667, 0.2223], ["Si", 0.8333, 0.1667, 0.2223], ["C", 0.1667, 0.6667, 0.2362], ["C", 0.3333, 0.0, 0.2362], ["C", 0.1667, 0.1667, 0.2362], ["C", 0.3333, 0.5, 0.2362], ["C", 0.5, 0.8333, 0.2362], ["C", 0.5, 0.3333, 0.2362], ["C", 0.6667, 0.6667, 0.2362], ["C", 0.8333, 0.0, 0.2362], ["C", 0.6667, 0.1667, 0.2362], ["C", 0.8333, 0.5, 0.2362], ["C", 0.0, 0.8333, 0.2362], ["C", 0.0, 0.3333, 0.2362], ["H", 0.1667, 0.6667, 0.2598], ["H", 0.3333, 0.0, 0.2598], ["H", 0.1667, 0.1667, 0.2598], ["H", 0.3333, 0.5, 0.2598], ["H", 0.5, 0.8333, 0.2598], ["H", 0.5, 0.3333, 0.2598], ["H", 0.6667, 0.6667, 0.2598], ["H", 0.8333, 0.0, 0.2598], ["H", 0.6667, 0.1667, 0.2598], ["H", 0.8333, 0.5, 0.2598], ["H", 0.0, 0.8333, 0.2598], ["H", 0.0, 0.3333, 0.2598], ["O", 0.839, 0.1547, 0.6424], ["O", 0.8748, 0.5597, 0.9103], ["La", 0.9076, 0.6826, 0.7353], ["Mg", 0.8438, 0.9577, 0.7192], ["O", 0.286, 0.286, 0.7493], ["La", 0.892, 0.7543, 0.8784], ["Mg", 0.5282, 0.0006, 0.8029], ["O", 0.1415, 0.9303, 0.7356], ["O", 0.1478, 0.4492, 0.7011], ["O", 0.6093, 0.4733, 0.8925], ["O", 0.3811, 0.86, 0.7002], ["Mg", 0.0425, 0.726, 0.8194], ["O", 0.4181, 0.989, 0.7626], ["O", 0.6691, 0.3317, 0.6407], ["O", 0.6451, 0.8955, 0.7308], ["O", 0.0075, 0.5243, 0.9638], ["O", 0.0021, 0.9949, 0.6419], ["O", 0.3394, 0.1723, 0.6404], ["O", 0.4967, 0.0021, 0.9623], ["Mg", 0.9583, 0.9357, 0.795], ["O", 0.2475, 0.5454, 0.8225], ["O", 0.016, 0.8634, 0.9179], ["O", 0.6816, 0.1986, 0.908], ["O", 0.9885, 0.5021, 0.6412], ["O", 0.4491, 0.1597, 0.6956], ["La", 0.6431, 0.9945, 0.6723], ["O", 0.9989, 0.1346, 0.7031], ["La", 0.3384, 0.2338, 0.8048], ["La", 0.2427, 0.627, 0.8699], ["Mg", 0.5092, 0.1788, 0.9396], ["Mg", 0.3526, 0.5116, 0.9439], ["O", 0.3809, 0.1674, 0.904], ["O", 0.8355, 0.5768, 0.8316], ["La", 0.0338, 0.2381, 0.8552], ["Mg", 0.209, 0.8743, 0.7723], ["O", 0.7085, 0.1266, 0.7807], ["O", 0.653, 0.4679, 0.6909], ["Mg", 0.9705, 0.8219, 0.6647], ["Mg", 0.6752, 0.8956, 0.8354], ["Mg", 0.5058, 0.3241, 0.6616], ["O", 0.0186, 0.4261, 0.8811], ["O", 0.0277, 0.3491, 0.7597], ["Mg", 0.5699, 0.6355, 0.8872], ["Mg", 0.4198, 0.6188, 0.7973], ["O", 0.662, 0.8237, 0.6427], ["La", 0.955, 0.337, 0.9318], ["La", 0.659, 0.9744, 0.9242], ["O", 0.8203, 0.6641, 0.6409], ["O", 0.0724, 0.6638, 0.7805], ["Mg", 0.6909, 0.6256, 0.8146], ["Mg", 0.2122, 0.4266, 0.74], ["La", 0.7662, 0.3857, 0.8746], ["Mg", 0.7071, 0.8706, 0.7705], ["Mg", 0.3362, 0.4932, 0.6635], ["Mg", 0.0208, 0.1687, 0.6604], ["Mg", 0.6549, 0.655, 0.6696], ["Mg", 0.6172, 0.0554, 0.7437], ["La", 0.1542, 0.1098, 0.9306], ["O", 0.1651, 0.8452, 0.6434], ["Mg", 0.6795, 0.5035, 0.9385], ["O", 0.1703, 0.8321, 0.9643], ["La", 0.3756, 0.0028, 0.8687], ["O", 0.3625, 0.5078, 0.8994], ["O", 0.5173, 0.1919, 0.8201], ["O", 0.5607, 0.8249, 0.7988], ["Mg", 0.9558, 0.2887, 0.7172], ["O", 0.4984, 0.4918, 0.6415], ["O", 0.6736, 0.8419, 0.9644], ["O", 0.7938, 0.7461, 0.7795], ["O", 0.3435, 0.1667, 0.9641], ["Mg", 0.1173, 0.1066, 0.7353], ["O", 0.7031, 0.4206, 0.7489], ["La", 0.5177, 0.4847, 0.7381], ["O", 0.1372, 0.9427, 0.8049], ["O", 0.9872, 0.9967, 0.9662], ["Mg", 0.8231, 0.5022, 0.6614], ["O", 0.5409, 0.9624, 0.8472], ["O", 0.3759, 0.5997, 0.755], ["O", 0.9763, 0.15, 0.9025], ["O", 0.6652, 0.3402, 0.9624], ["O", 0.4907, 0.9976, 0.6396], ["O", 0.5079, 0.48, 0.7961], ["O", 0.1454, 0.7764, 0.8575], ["O", 0.4763, 0.6019, 0.6968], ["Mg", 0.6476, 0.3044, 0.7112], ["Mg", 0.3446, 0.0176, 0.6605], ["Mg", 0.3998, 0.3432, 0.8847], ["Mg", 0.4464, 0.7377, 0.7221], ["O", 0.7244, 0.7968, 0.908], ["O", 0.8291, 0.7951, 0.6989], ["O", 0.9285, 0.0287, 0.7602], ["O", 0.3354, 0.666, 0.9633], ["O", 0.7429, 0.1914, 0.712], ["Mg", 0.3293, 0.8275, 0.9456], ["La", 0.1734, 0.6501, 0.6754], ["La", 0.7416, 0.3541, 0.7951], ["O", 0.8286, 0.6671, 0.9642], ["O", 0.3891, 0.8457, 0.9047], ["O", 0.9691, 0.645, 0.6911], ["O", 0.8875, 0.0334, 0.8222], ["O", 0.1709, 0.338, 0.9607], ["O", 0.1749, 0.3359, 0.6413], ["Mg", 0.0931, 0.4949, 0.7927], ["O", 0.5123, 0.5029, 0.9621], ["Mg", 0.9993, 0.6885, 0.9425], ["O", 0.3349, 0.6529, 0.6408], ["Mg", 0.3429, 0.9971, 0.7225], ["Mg", 0.9083, 0.1792, 0.7864], ["Mg", 0.8364, 0.8346, 0.9447], ["O", 0.9307, 0.3359, 0.817], ["O", 0.8183, 0.151, 0.9632], ["O", 0.6655, 0.7184, 0.8494], ["O", 0.2638, 0.251, 0.8512]]}, "definitions": "The barrier for holes is the channel's valence edge less the insulator's, and that for electrons is the insulator's conduction edge less the channel's. By our own rule, the glass's valence edge passes over one filled level for every 20 anions, which in oxides usually puts it 0.2 to 0.7 eV under the highest, and with nitrogen can put it further. Its conduction edge passes over up to as many empty levels that are spread over fewer than ten atoms.", "run_times": ["r²SCAN and HSE06 on the channel's crystal (8 atoms): 8 s on 16 vCPUs (Intel Xeon).", "melt, quench and vibrations of the glass with PET-MAD, 6 runs (114 atoms): 1,351 to 1,488 s each on 4 vCPUs (Intel Xeon).", "r²SCAN relaxation of the glass in the DFT code, 6 runs (114 atoms): 117 to 315 s each on 16 vCPUs (AMD EPYC, Intel Xeon).", "levels of the glass in the DFT code, once with HSE06 and twice with dielectric-dependent PBE0, 6 runs (114 atoms): 293 to 577 s each on 16 vCPUs (AMD EPYC, Intel Xeon).", "melt and quench of the insulator on the channel with PET-MAD, 10 runs (281 atoms): 624 to 1,552 s each on 16 vCPUs (AMD EPYC, Intel Xeon).", "r²SCAN relaxation of the stack in the DFT code, 10 runs (377 atoms): 259 to 656 s each on 16 vCPUs (Intel Xeon)."]}